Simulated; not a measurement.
{"material": "amorphous SiO₂/largely crystalline HfO₂ with an oxide layer of 50% Sn and 50% Zr", "family": "dipole layers between amorphous silica and largely crystalline hafnia", "design": {"dopant": "Zr", "codopant": "Sn", "share": 50}, "added_cations_1e14_per_cm2": {"Sn": 3.63, "Zr": 3.63}, "method": "Learned potentials made this structure. NEP89 quenched the two films, and PET-MAD relaxed them, and then, with every mass set to 25 u, melted the middle of the stack at 5000 K, held it at 3200 K for 4.5 ps, cooled it to 1400 K in 9 ps and then to 100 K, and relaxed it. r²SCAN at 500 eV (PAW, Γ point, dipole correction) then relaxed it for up to 12 steps, towards 0.12 eV/Å. Atoms tagged 0 stayed where the potentials put them, and those tagged 2 moved as one body. The undoped stacks' and crystalline oxides' values were calculated beforehand in the DFT code, with the same PAW files. A threshold shift is the vacuum step of a blank, which is the same stack with a layer of HfO₂, less this stack's.", "check_against_measurements": "This method missed its check: for six elements, differences between mean shifts were 0.32 V off, where 0.25 was allowed and predicting no change gives 0.44. That supports a large change's direction, and not its size. The other quantities are unchecked. No measured shift was compared for Sn. No measured shift was compared for Zr.", "limits": "There is no silicon channel, gate metal or fixed charge, and the layer was put at the interface by hand. The potentials have no explicit long-range electrostatics. PET-MAD's energies favour large dipoles more than r²SCAN's do, so it probably exaggerates differences between layers. The slab's free faces can set its gap. The melt's height is fixed by an assumed volume for each oxide, which the added thickness mostly repeats.", "note": "This is one small glass. Its step scatters from glass to glass by 0.6 to 1.2 V, depending on the layer, so only the mean of many is a prediction. A state's shares are as the DFT code divides it among the atoms, and another division would give other shares.", "zero_of_the_shifts": "The blank only adds HfO₂ to HfO₂, which should shift nothing, yet its vacuum step lies 0.26 ± 0.05 V from that of the stack with no layer, for an unknown cause. So the zero of these shifts is unsure by about that much, and those from the blank were mostly more negative than the measured ones. This layer's mean shift is negative from the blank and positive from the stack with no layer, so the calculation doesn't show which way it moves a threshold.", "threshold_shift_of_all_cells_V": {"mean": -0.092, "standard_error": 0.066, "cells": 121, "mean_from_the_stack_with_no_layer": 0.193}, "r2SCAN": {"vacuum_step_hafnia_less_silica_eV": -0.892, "slab_gap_eV": 2.761, "highest_filled_state_shares": {"Si": 0.0, "O": 0.94, "Hf": 0.06, "Sn": 0.0, "Zr": 0.0}, "lowest_empty_state_shares": {"Si": 0.04, "O": 0.53, "Hf": 0.11, "Sn": 0.3, "Zr": 0.02}, "threshold_shift_V": -0.735, "largest_force_left_eV_per_angstrom": 0.055, "dopants": {"Sn": {"effective_coordination_number": 4.97, "oxygen_bond_angstrom": 2.02, "share_of_its_oxygens_on_Si": 0.38, "share_of_its_oxygens_on_Hf": 0.57}, "Zr": {"effective_coordination_number": 5.08, "oxygen_bond_angstrom": 2.054, "share_of_its_oxygens_on_Si": 0.48, "share_of_its_oxygens_on_Hf": 0.52}}, "Si_O_Si_bridges": 37, "oxygens_on_one_Si": 22, "O_O_bonds": 0}, "structure_from_the_learned_potentials": {"cell_angstrom": [10.5, 10.5, 29.0], "elements": "Si Si O O Si O O Si O Si Si Si O O O O Si Si O O O O Si O O O O O Si O Si O O O O O Si O Si O Si O O O O O O O O O Si O Si Si Si Si O Si O O O O O Si Si O O O O O O Si O O O O O O Hf O O O O O Hf O O Hf O Hf O O Hf O O O Hf Hf O Hf Hf O O Hf O O O O Hf Hf O Hf Hf Hf O O O O Hf O O O O O O O Hf O Hf Hf O O Hf O O O O Hf Hf Hf O Hf O O Sn O O O O O Zr O O O O Sn Sn O Zr O O Sn O O Zr O Zr O", "tags": "100111101110010111010010101001011010100111000111111010001110000100111010112212212112222221111121121222211212222121211112221111112122212121211122111111111111111111111111", "positions_angstrom": [[4.999, 4.629, 10.995], [10.06, 7.42, 6.151], [2.42, 7.739, 7.29], [6.373, 0.781, 10.881], [4.468, 1.545, 16.315], [0.656, 3.544, 9.296], [4.318, 8.525, 12.279], [6.4, 3.985, 6.698], [3.797, 4.73, 16.542], [6.019, 8.629, 16.401], [6.994, 4.251, 14.105], [7.18, 6.887, 5.845], [9.618, 8.591, 7.203], [1.964, 0.678, 10.444], [2.889, 2.609, 8.214], [0.776, 9.038, 9.6], [10.433, 10.386, 13.988], [7.692, 3.822, 9.434], [6.654, 5.325, 5.755], [10.499, 4.607, 11.746], [2.307, 5.9, 5.494], [6.117, 7.909, 5.114], [3.707, 7.557, 11.163], [0.992, 3.598, 6.688], [5.524, 4.845, 14.423], [8.722, 7.001, 5.285], [0.538, 6.26, 9.733], [6.251, 1.048, 8.261], [8.091, 9.01, 7.568], [3.976, 4.19, 9.86], [3.432, 8.661, 8.14], [0.914, 10.247, 12.685], [7.3, 9.454, 15.634], [0.709, 1.144, 8.135], [6.475, 4.342, 10.372], [4.889, 4.062, 7.267], [10.486, 4.769, 10.098], [2.571, 5.163, 7.968], [4.986, 8.916, 5.739], [4.788, 3.497, 12.126], [1.477, 10.471, 9.071], [9.886, 7.686, 11.592], [0.806, 8.001, 5.247], [0.138, 6.085, 6.912], [6.625, 2.439, 6.116], [3.474, 0.617, 12.649], [2.924, 4.561, 14.062], [8.907, 4.779, 9.844], [8.579, 1.216, 16.443], [8.068, 2.219, 9.595], [4.153, 4.258, 15.066], [2.778, 10.134, 8.132], [0.69, 7.671, 10.56], [1.266, 2.675, 8.022], [3.678, 4.028, 8.334], [6.469, 0.862, 6.637], [3.807, 8.111, 9.624], [1.947, 0.844, 12.046], [4.566, 6.156, 11.329], [7.447, 4.266, 7.897], [7.717, 10.283, 6.58], [4.834, 8.659, 7.345], [3.55, 8.438, 5.053], [7.235, 0.772, 9.498], [1.484, 5.181, 6.742], [7.299, 7.582, 7.33], [6.065, 1.266, 16.395], [7.961, 9.821, 9.064], [10.413, 3.543, 14.951], [5.354, 0.035, 5.712], [2.084, 7.481, 11.392], [2.321, 7.546, 5.675], [5.601, 0.536, 19.79], [0.188, 2.962, 19.708], [3.976, 4.385, 23.896], [6.421, 7.879, 23.944], [0.709, 0.595, 17.604], [6.74, 6.127, 22.132], [7.857, 0.879, 22.412], [9.073, 6.5, 17.758], [4.02, 6.124, 21.936], [5.592, 9.522, 17.715], [2.327, 8.683, 14.765], [9.274, 9.627, 21.935], [7.858, 4.378, 22.418], [9.228, 7.88, 23.893], [3.974, 0.88, 23.887], [2.609, 7.876, 22.414], [6.416, 0.875, 23.937], [7.433, 0.891, 14.829], [3.393, 6.262, 18.606], [0.511, 0.351, 20.094], [9.525, 9.659, 19.908], [1.039, 5.658, 16.325], [9.222, 0.881, 23.888], [3.996, 1.862, 17.82], [0.936, 7.258, 15.113], [0.022, 6.127, 23.521], [6.94, 7.387, 16.834], [2.609, 4.378, 22.418], [5.274, 9.625, 23.515], [6.739, 2.629, 22.13], [1.494, 9.628, 22.134], [1.77, 7.546, 18.802], [2.836, 8.059, 20.392], [6.42, 4.374, 23.947], [8.555, 9.568, 18.08], [9.268, 2.632, 21.936], [5.271, 6.126, 23.523], [2.606, 0.879, 22.416], [4.019, 2.635, 21.937], [9.412, 6.329, 19.803], [7.861, 7.877, 22.417], [4.741, 2.501, 19.713], [1.49, 6.127, 22.127], [0.712, 8.226, 17.02], [0.187, 7.988, 19.892], [5.488, 7.972, 19.993], [1.582, 1.754, 19.157], [9.226, 4.385, 23.893], [4.022, 9.625, 21.931], [1.489, 2.628, 22.126], [5.397, 4.378, 20.074], [10.155, 8.999, 14.82], [0.845, 5.705, 19.005], [0.784, 6.067, 13.524], [6.961, 0.56, 18.243], [2.886, 3.53, 19.51], [0.021, 9.626, 23.523], [2.282, 4.626, 17.861], [1.171, 7.875, 23.944], [1.165, 0.879, 23.945], [5.271, 2.628, 23.522], [8.239, 0.845, 20.081], [1.169, 4.375, 23.944], [8.252, 4.634, 20.262], [3.978, 7.878, 23.886], [4.254, 9.53, 19.71], [0.02, 2.628, 23.52], [8.748, 8.216, 16.574], [3.125, 0.919, 20.26], [8.751, 2.857, 19.603], [6.745, 9.626, 22.124], [9.268, 6.129, 21.935], [9.408, 6.178, 12.801], [2.875, 9.289, 18.14], [1.507, 2.902, 17.229], [7.736, 5.162, 12.941], [8.232, 7.85, 20.33], [3.632, 0.259, 15.712], [9.429, 5.004, 16.393], [7.84, 4.298, 15.453], [9.306, 3.452, 17.645], [6.766, 2.498, 18.768], [5.757, 0.204, 13.779], [4.82, 6.191, 19.999], [4.087, 9.48, 13.986], [4.295, 2.62, 15.107], [5.386, 1.62, 12.376], [1.514, 2.33, 12.44], [9.021, 0.565, 13.664], [10.374, 2.06, 16.41], [0.812, 0.806, 15.042], [6.873, 2.628, 13.642], [1.184, 3.974, 13.453], [4.899, 8.282, 15.332], [1.88, 9.919, 16.503], [9.314, 6.694, 14.994]]}, "structure_after_r2SCAN": {"cell_angstrom": [10.5, 10.5, 29.0], "elements": "Si Si O O Si O O Si O Si Si Si O O O O Si Si O O O O Si O O O O O Si O Si O O O O O Si O Si O Si O O O O O O O O O Si O Si Si Si Si O Si O O O O O Si Si O O O O O O Si O O O O O O Hf O O O O O Hf O O Hf O Hf O O Hf O O O Hf Hf O Hf Hf O O Hf O O O O Hf Hf O Hf Hf Hf O O O O Hf O O O O O O O Hf O Hf Hf O O Hf O O O O Hf Hf Hf O Hf O O Sn O O O O O Zr O O O O Sn Sn O Zr O O Sn O O Zr O Zr O", "tags": "100111101110010111010010101001011010100111000111111010001110000100111010112212212112222221111121121222211212222121211112221111112122212121211122111111111111111111111111", "positions_angstrom": [[5.104, 4.628, 10.962], [10.06, 7.42, 6.151], [2.42, 7.739, 7.29], [6.546, 0.846, 10.872], [5.033, 1.608, 16.234], [0.712, 3.57, 9.295], [4.585, 8.526, 12.203], [6.4, 3.985, 6.698], [4.32, 4.82, 16.463], [6.602, 8.754, 16.315], [7.424, 4.335, 14.064], [7.18, 6.887, 5.845], [9.618, 8.591, 7.203], [2.164, 0.733, 10.398], [2.889, 2.609, 8.214], [0.841, 9.102, 9.635], [10.934, 10.402, 13.961], [7.795, 3.829, 9.411], [6.654, 5.325, 5.755], [10.728, 4.644, 11.734], [2.307, 5.9, 5.494], [6.117, 7.909, 5.114], [3.866, 7.583, 11.13], [0.992, 3.598, 6.688], [5.941, 4.915, 14.32], [8.722, 7.001, 5.285], [0.62, 6.323, 9.743], [6.251, 1.048, 8.261], [8.091, 9.01, 7.568], [4.054, 4.18, 9.846], [3.432, 8.661, 8.14], [1.374, 10.216, 12.648], [7.878, 9.572, 15.559], [0.709, 1.144, 8.135], [6.583, 4.3, 10.378], [4.889, 4.062, 7.267], [10.584, 4.817, 10.102], [2.571, 5.163, 7.968], [4.986, 8.916, 5.739], [4.919, 3.538, 12.132], [1.53, 10.519, 9.091], [10.086, 7.771, 11.652], [0.806, 8.001, 5.247], [0.138, 6.085, 6.912], [6.625, 2.439, 6.116], [3.868, 0.645, 12.571], [3.314, 4.626, 14.044], [9.005, 4.785, 9.836], [9.161, 1.343, 16.304], [8.179, 2.225, 9.483], [4.589, 4.314, 14.985], [2.778, 10.134, 8.132], [0.832, 7.731, 10.574], [1.266, 2.675, 8.022], [3.678, 4.028, 8.334], [6.469, 0.862, 6.637], [3.894, 8.12, 9.59], [2.327, 0.868, 11.997], [4.679, 6.158, 11.269], [7.447, 4.266, 7.897], [7.717, 10.283, 6.58], [4.834, 8.659, 7.345], [3.55, 8.438, 5.053], [7.315, 0.799, 9.448], [1.484, 5.181, 6.742], [7.299, 7.582, 7.33], [6.646, 1.412, 16.293], [7.995, 9.825, 9.043], [10.86, 3.598, 14.861], [5.354, 0.035, 5.712], [2.248, 7.541, 11.368], [2.321, 7.546, 5.675], [6.407, 0.699, 19.681], [1.025, 3.106, 19.492], [4.889, 4.556, 23.796], [7.334, 8.05, 23.844], [1.277, 0.66, 17.541], [7.654, 6.298, 22.032], [8.771, 1.05, 22.312], [9.688, 6.607, 17.69], [4.933, 6.295, 21.836], [6.224, 9.698, 17.607], [2.872, 8.716, 14.704], [10.188, 9.798, 21.835], [8.771, 4.549, 22.318], [10.142, 8.05, 23.793], [4.888, 1.051, 23.787], [3.522, 8.047, 22.314], [7.329, 1.046, 23.837], [7.959, 0.994, 14.719], [4.072, 6.336, 18.499], [1.345, 0.494, 20.043], [10.329, 9.833, 19.796], [1.522, 5.654, 16.244], [10.135, 1.052, 23.788], [4.618, 1.89, 17.763], [1.5, 7.261, 15.064], [0.936, 6.298, 23.421], [7.504, 7.507, 16.776], [3.522, 4.549, 22.318], [6.187, 9.796, 23.416], [7.653, 2.8, 22.03], [2.408, 9.799, 22.034], [2.552, 7.703, 18.742], [3.708, 8.189, 20.28], [7.333, 4.545, 23.848], [9.251, 9.698, 17.984], [10.181, 2.803, 21.836], [6.184, 6.297, 23.424], [3.519, 1.05, 22.316], [4.932, 2.806, 21.837], [10.19, 6.496, 19.716], [8.774, 8.048, 22.318], [5.516, 2.657, 19.622], [2.403, 6.298, 22.027], [1.428, 8.252, 16.953], [0.989, 8.161, 19.824], [6.282, 8.109, 19.777], [2.391, 1.807, 19.02], [10.14, 4.556, 23.794], [4.935, 9.796, 21.831], [2.402, 2.799, 22.026], [6.169, 4.546, 19.913], [10.686, 9.032, 14.824], [1.543, 5.883, 18.926], [1.22, 6.128, 13.435], [7.701, 0.731, 18.089], [3.65, 3.63, 19.379], [0.934, 9.797, 23.423], [2.842, 4.691, 17.813], [2.084, 8.046, 23.844], [2.078, 1.05, 23.845], [6.184, 2.798, 23.423], [9.068, 1.004, 19.987], [2.082, 4.546, 23.844], [9.102, 4.776, 20.176], [4.891, 8.049, 23.786], [5.059, 9.7, 19.569], [0.933, 2.799, 23.421], [9.318, 8.311, 16.531], [3.954, 1.071, 20.181], [9.58, 2.982, 19.55], [7.658, 9.797, 22.024], [10.181, 6.3, 21.835], [9.793, 6.258, 12.87], [3.523, 9.491, 18.077], [2.215, 2.926, 17.048], [8.122, 5.274, 12.913], [9.055, 8.046, 20.235], [4.198, 0.317, 15.631], [9.903, 5.072, 16.336], [8.28, 4.376, 15.412], [9.981, 3.514, 17.563], [7.557, 2.638, 18.666], [6.225, 0.272, 13.722], [5.565, 6.351, 19.826], [4.59, 9.513, 13.902], [4.783, 2.676, 15.019], [5.707, 1.744, 12.406], [1.902, 2.351, 12.417], [9.538, 0.588, 13.588], [11.0, 2.142, 16.331], [1.346, 0.833, 14.97], [7.311, 2.726, 13.558], [1.592, 4.038, 13.358], [5.489, 8.373, 15.244], [2.458, 9.983, 16.431], [9.818, 6.749, 14.962]]}, "run_times": ["melt and quench of 2 cells with the learned potential PET-MAD, 64 runs (168 atoms): 2,034 to 7,077 s each on 4 vCPUs (AMD EPYC, Intel Xeon).", "r²SCAN relaxation, 127 runs (168 atoms): 129 to 1,223 s each on 16 vCPUs (AMD EPYC, Intel Xeon).", "HSE06 single point, 4 runs (168 atoms): 592 to 696 s each on 16 vCPUs (AMD EPYC, Intel Xeon)."]}